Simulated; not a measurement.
{"series": "The Co adatom on CoSi (B20)", "what_changes": "the face", "about": "These values are gathered from the members' own records, and the series may have further members that aren't given here. A pair of members is compared in the methods that have both. The methods disagree on it if two put it in opposite orders, each by more than any stated margin, and it's otherwise too close to tell if one is within that margin. Signs are counted likewise. A percentage is null where the mean size is within the margin. Agreement between methods doesn't show that they're right.", "quantities": [{"quantity": "its migration barrier in the easiest direction, in eV", "methods_and_checks": ["Plane-wave DFT, on the structures of each member's meta-GGA, which began from a learned potential's search. PBEsol and RPBE are single points. A migration barrier is the highest saddle of the lowest route found on which the defect advances without end, over the lowest form that has the same atoms, which needn't lie on that route. The faces are bare and relaxed, and are ideal cuts unless a note says otherwise. A plane's energy here is the mean of an ideal cut's two sides, so a single face of another plane can be lower. This method missed its lab check. The main method differed from 11 measured barriers of a metal's own adatom, on faces of Al, Cu, Ir, Rh and W, by 22% on average (9 too high), and gave no value for 1 more. Our limit for passing is 20%. Vacancies, formation energies and compounds' faces are unchecked."], "members": [{"member": "(100)"}, {"member": "(110)"}, {"member": "(111)"}, {"member": "(201)"}, {"member": "(210)"}]}, {"quantity": "its activation energy in the easiest direction, with its effective formation from the bulk at the exact composition, in eV", "methods_and_checks": ["Plane-wave DFT, on the structures of each member's meta-GGA, which began from a learned potential's search. PBEsol and RPBE are single points. A migration barrier is the highest saddle of the lowest route found on which the defect advances without end, over the lowest form that has the same atoms, which needn't lie on that route. The faces are bare and relaxed, and are ideal cuts unless a note says otherwise. A plane's energy here is the mean of an ideal cut's two sides, so a single face of another plane can be lower. This method missed its lab check. The main method differed from 11 measured barriers of a metal's own adatom, on faces of Al, Cu, Ir, Rh and W, by 22% on average (9 too high), and gave no value for 1 more. Our limit for passing is 20%. Vacancies, formation energies and compounds' faces are unchecked."], "members": [{"member": "(100)"}, {"member": "(110)"}, {"member": "(111)"}, {"member": "(201)"}, {"member": "(210)"}]}]}